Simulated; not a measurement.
{"material": "amorphous Al₇₅Hf₂₅ oxynitride with 12% N", "nominal_atomic_percent": {"Al": 29.61, "Hf": 9.87, "N": 7.26, "O": 53.26}, "how_its_cells_were_made": "The learned potential PET-MAD-S 1.6 cooled 6 melts of about 99 atoms (starting temperature 3900 to 4400 K) at 85 to 96 K/ps, with its pressure corrected to DFT's, to 45% of their starting temperature, and then to 300 K in a few ps. VASP, in r²SCAN+rVV10 without spin, then relaxed each glass's atoms and volume at 0 K. Springs kept the hot anions from pairing. So fast a quench leaves more disorder than a real glass has, and the composition may really crystallise or unmix.", "cell": "Number 6 of 6. One cell's values scatter about the glass's.", "atoms_in_the_cell": {"Al": 29, "Hf": 10, "N": 7, "O": 53}, "structure": {"method": "A learned potential's quench, last relaxed in r²SCAN+rVV10 by our DFT code.", "cubic_cell_side_angstrom": 10.429, "positions_angstrom": {"Al": [[9.08, 9.22, 4.23], [3.54, 7.96, 3.65], [9.51, 6.19, 4.8], [8.56, 4.62, 2.4], [5.3, 6.18, 5.38], [8.62, 5.97, 9.91], [7.05, 1.08, 10.01], [3.24, 9.7, 5.68], [9.92, 7.22, 1.79], [2.12, 8.24, 1.32], [6.15, 9.79, 4.62], [1.06, 1.88, 9.38], [1.15, 6.22, 9.32], [2.13, 2.43, 5.87], [7.82, 8.12, 6.65], [2.57, 5.61, 1.34], [2.36, 0.28, 1.85], [10.11, 0.76, 6.98], [7.17, 4.17, 6.38], [4.14, 1.8, 10.3], [4.7, 7.04, 0.02], [6.64, 3.96, 9.03], [0.66, 4.62, 3.64], [2.72, 2.91, 2.8], [6.48, 7.49, 2.66], [9.3, 3.14, 10.06], [7.1, 0.79, 7.06], [5.81, 6.43, 8.13], [4.89, 9.92, 8.17]], "Hf": [[7.32, 8.67, 9.97], [3.5, 4.25, 8.49], [2.01, 6.74, 6.39], [10.11, 4.44, 7.2], [10.29, 1.69, 4.15], [9.9, 0.09, 1.36], [5.04, 2.27, 5.37], [5.49, 4.8, 2.84], [6.9, 1.43, 2.36], [2.2, 9.36, 9.08]], "N": [[9.89, 0.05, 5.3], [0.7, 5.49, 5.39], [9.81, 5.93, 3.02], [1.34, 9.83, 0.54], [5.88, 1.02, 3.96], [5.06, 6.77, 3.66], [8.03, 10.34, 0.56]], "O": [[0.06, 3.19, 8.77], [0.38, 2.41, 6.31], [2.29, 8.27, 5.04], [5.05, 3.19, 9.5], [2.26, 5.11, 10.12], [3.42, 9.24, 7.36], [2.67, 2.52, 9.41], [7.23, 5.89, 2.49], [3.14, 9.31, 2.48], [7.6, 2.71, 9.97], [6.51, 0.05, 8.73], [0.98, 0.47, 8.25], [6.9, 2.41, 6.21], [3.83, 6.13, 6.28], [0.86, 7.01, 0.63], [1.68, 5.11, 7.76], [6.91, 5.76, 9.51], [1.64, 2.99, 4.25], [1.45, 7.65, 8.23], [8.6, 5.01, 5.74], [8.81, 0.92, 2.93], [9.63, 3.48, 3.4], [8.25, 8.09, 8.32], [5.22, 0.69, 6.77], [3.47, 3.21, 6.63], [5.79, 4.63, 7.53], [10.31, 1.84, 0.34], [4.4, 5.54, 1.26], [7.07, 3.42, 2.41], [9.04, 4.6, 0.6], [4.36, 6.0, 9.03], [8.65, 1.02, 7.82], [5.55, 8.16, 8.87], [7.19, 9.67, 6.07], [3.21, 7.98, 10.4], [1.85, 4.34, 2.29], [3.86, 0.18, 9.47], [5.68, 1.27, 0.73], [5.95, 4.52, 4.99], [7.28, 8.86, 3.54], [4.59, 9.08, 4.76], [8.18, 4.03, 7.94], [8.66, 7.4, 0.52], [8.99, 7.77, 5.35], [2.93, 0.97, 5.34], [6.46, 6.96, 6.52], [9.92, 8.8, 2.64], [5.96, 7.91, 1.0], [3.18, 1.79, 1.49], [9.92, 5.85, 8.76], [2.49, 6.96, 2.53], [1.01, 0.91, 2.76], [4.25, 3.31, 3.54]]}}, "density": {"method": "The volume that VASP's r²SCAN+rVV10 gave after the learned potential's quench.", "known_error": "It was 4% from the measured density (root mean square) in 45 oxide glasses and dense films.", "g_per_cm3": 5.14}, "thermal_conductivity": {"method": "Calculated by the harmonic theory of Allen and Feldman, in r²SCAN+rVV10 without spin, by our plane-wave PAW DFT code. That relaxed the cell's atoms again at its volume, to 0.003 eV/Å, and found its force constants by perturbation theory, at 500 eV and Γ. They were interpolated to 4×4×4 wavevectors, with the long-ranged forces of the Born charges. A mode's diffusivity sums its couplings to the others by the heat flux, and we gave that sum's delta function a Gaussian's standard deviation of 1.4 meV, which is four spacings of the lower half of the modes. The modes have Bose–Einstein statistics, and the structure is frozen at every temperature. Anharmonicity, the long free paths of sound waves, any electrons' heat and a film's interfaces are left out.", "known_error": "It usually reads low, and it failed its check on films. For about 55 bulk oxide glasses at room temperature, it gave a median 0.8 of the measured value, and 0.65 to 1.1 for eight in ten. About a quarter of those were measured as diffusivities, which we multiplied by our own heat capacities. For 19 oxide and nitride films the median was 0.8 too, but that range was 0.5 to 1.6, and it predicted the changes between one laboratory's films no better than assuming none. In–Zn and In–Ga–Zn oxides read 0.45 to 0.75, and no oxide of Hf or Zr could be checked. Other temperatures are nearly unchecked, and the cold values can be much lower still, as Si₃N₄'s was at 100 K.", "at_300_k_w_per_m_k": 1.01, "along_x_y_and_z_at_300_k_w_per_m_k": [0.959, 1.04, 1.03], "by_temperature_w_per_m_k": {"100 K": 0.392, "150 K": 0.607, "200 K": 0.779, "250 K": 0.911, "300 K": 1.01, "400 K": 1.14, "500 K": 1.21, "600 K": 1.26}}, "dielectric_response": {"method": "Perturbation theory in r²SCAN+rVV10 by our DFT code, on a shifted 2×2×2 mesh, with the ions' part from the harmonic modes at Γ. One soft mode can dominate that part in a cell.", "known_error": "These weren't themselves checked against measurements. In 356 oxide cells both constants were a median 2% above those of a method in VASP, whose static constant erred by about 25% against measured oxides. That one was 1.6 to 1.8 times too high for five of nine films with much La or Zr, and only 0.4 to 0.6 of the four highest measured constants, those of Nb₂O₅, SrTa₂O₆, LaLuO₃ and a bismuth borate.", "electronic_dielectric_constant": 3.45, "static_dielectric_constant": 11.2, "mean_born_charges_e": {"Al": 2.84, "Hf": 4.53, "N": -2.52, "O": -2.07}}, "run_times": ["r²SCAN+rVV10 relaxation, perturbation theory with a field and Allen–Feldman sums in our DFT code (99 atoms): 404 s on 16 vCPUs (AMD EPYC)."]}